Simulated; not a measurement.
{"formula": "C20H24CuN18O8", "space_group": "P-1", "property": "magnetic ground state among collinear orders", "method": {"name": "r²SCAN+rVV10", "program": "dft", "known_error": "On insulators without a U in our tests, it told rightly whether a magnet has a net moment or is an antiferromagnet in 124 of 135, missed measured ordered moments by 0.4 μB on average, and gave an order to 9 of 22 that really have none. Its competing phases and elements may have used one too. Put on one zero, their energies agreed within 0.13 meV per atom in nine of ten, but about one magnetic run in fifty ended in another state."}, "notes": ["The moments are spins alone, and a site's is that within a sphere whose radius is about 0.4 of its atom's shortest bond.", "A label such as N1 counts that element's sites, in the structure's order.", "Without a U, the gap in r²SCAN+rVV10 of a compound with moments on an open d shell can be several times too narrow."], "caution": "Some of these results are doubtful; see the notes after them.", "structure": {"cell": {"a": 7.737, "b": 9.461, "c": 10.692, "alpha": 76.54, "beta": 67.53, "gamma": 71.57}, "sites": [["Cu", "1a", 0, 0, 0], ["C", "2i", 0.1268, 0.5048, 0.6436], ["C", "2i", 0.1617, 0.3778, 0.5845], ["C", "2i", 0.2056, 0.6234, 0.5667], ["C", "2i", 0.2335, 0.8099, 0.1796], ["C", "2i", 0.2769, 0.3685, 0.4485], ["C", "2i", 0.3029, 0.2368, 0.3816], ["C", "2i", 0.3252, 0.613, 0.4312], ["C", "2i", 0.3619, 0.485, 0.3732], ["C", "2i", 0.4014, 0.8426, 0.821], ["C", "2i", 0.4189, 0.7364, 0.3472], ["O", "2i", 0.0637, 0.2399, 0.9252], ["O", "2i", 0.2255, 0.5497, 0.9212], ["O", "2i", 0.3058, 0.4792, 0.1046], ["O", "2i", 0.3774, 0.3184, 0.966], ["N", "2i", 0.1707, 0.9402, 0.1124], ["N", "2i", 0.2108, 0.9651, 0.7072], ["N", "2i", 0.2099, 0.0474, 0.1536], ["N", "2i", 0.2237, 0.9256, 0.8341], ["N", "2i", 0.3027, 0.4497, 0.9976], ["N", "2i", 0.2945, 0.9864, 0.2425], ["N", "2i", 0.3101, 0.838, 0.2606], ["N", "2i", 0.373, 0.9092, 0.6194], ["N", "2i", 0.4943, 0.8323, 0.6886], ["H", "2i", 0.0431, 0.6863, 0.0205], ["H", "2i", 0.0399, 0.5094, 0.7502], ["H", "2i", 0.1021, 0.2845, 0.6453], ["H", "2i", 0.1762, 0.249, 0.9396], ["H", "2i", 0.1782, 0.7226, 0.6127], ["H", "2i", 0.2277, 0.7006, 0.1689], ["H", "2i", 0.2346, 0.2717, 0.3032], ["H", "2i", 0.2421, 0.1494, 0.4555], ["H", "2i", 0.4265, 0.8078, 0.4105], ["H", "2i", 0.4586, 0.4759, 0.2688], ["H", "2i", 0.4662, 0.791, 0.8998], ["H", "2i", 0.4364, 0.3095, 0.7211]], "relaxed_in": "r²SCAN+rVV10", "starting_structure": "a measured one from the Crystallography Open Database"}, "values": {"magnetic_order": "ferromagnetic", "kind_of_order_is_decided_in_this_method": false, "net_moment_μB_per_formula_unit": 1.0, "magnetisation_T": 0.017, "site_moments_μB": {"Cu": 0.7, "N1": 0.05, "N4": 0.05}}, "ground_state": {"method": "r²SCAN+rVV10", "program": "dft", "energy_above_hull_meV_per_atom": 383}, "notes_on_the_results": {"notes": ["Its volume ends 5% smaller than in the measured structure from which it began. The calculation leaves out thermal and zero-point expansion.", "The magnetic order is undecided, since the lowest states are too close to rank with confidence. One of them has opposed spins and no net moment, and the values are for another. The spins lie 7.7 Å or more apart and hardly couple, so they would be paramagnetic at all but the lowest temperatures.", "This is the lowest state found from nine collinear starts. With the full k-points, and relaxed only where that promised a gain, the best other state, in which the share of Cu–Cu pairs that are opposed is none at 7.74 Å, all at 9.46 Å and all at 10.53 Å, lies within 0.1 meV per Cu of it."]}}